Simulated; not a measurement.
{"formula": "La6GeSb2", "space_group": "Amm2", "property": "magnetic moments under pressure", "method": {"name": "r²SCAN+rVV10, from cells of slightly less and more volume with the shape and atoms relaxed, at 0 K", "program": "dft", "known_error": "In our tests of r²SCAN on three strongly magnetic metals, the net moment's fall with pressure was within 12% of the measured one in two of them, but three times too small in YFe₂, and in 29 crystals whose d ln m/d ln V was 1 or more, another meta-GGA found no magnetic order in half, and typically differed by a factor of two in the rest."}, "notes": ["The values leave out spin–orbit coupling.", "The remaining notes are on the crystal's structure and ground state.", "r²SCAN+rVV10 can give a metal moments that are too large, or that the real one lacks, and can choose the wrong order."], "structure": {"cell": {"a": 4.417, "b": 15.171, "c": 8.592}, "sites": [["La", "2a", 0, 0, 0], ["La", "2b", 0.5, 0, 0.2986], ["La", "4d", 0, 0.2025, 0.3613], ["La", "4e", 0.5, 0.118, 0.6933], ["Ge", "2a", 0, 0, 0.5488], ["Sb", "4e", 0.5, 0.1735, 0.0669]], "relaxed_in": "r²SCAN+rVV10", "starting_structure": "a calculated one from the Alexandria database"}, "values": {"log_moment_slope_with_log_volume": 1.64, "hydrostatic_bulk_modulus_GPa": 50.8}, "ground_state": {"method": "r²SCAN+rVV10", "program": "dft", "energy_above_hull_meV_per_atom": 14, "magnetic_order": "ferrimagnetic"}, "notes_on_the_results": {"notes": ["With 2% less and more volume (steps of 0.02 in ln V), and the shape and atoms relaxed, in the same magnetic order, the pressure changes by +1.08 and −0.95 GPa, which is a bulk modulus of 50.8 GPa. Each 1% of volume changes a by 0.40%, b by 0.27% and c by 0.33%.", "The integral of the spin density's size, which is 0.42 μB per atom, changes by −2.55% when squeezed and by +3.99% when stretched, so d ln m/d ln V is 1.64. The net moment changes by +0.023 and −0.091 μB per formula unit."]}, "run_times": {"this_property": ["r²SCAN+rVV10 relaxation in a fixed cell, 8 runs (9 atoms, 360 k-points, spin-polarised): from 80 s (4 steps) to 2.7 min (5 steps) on 16 vCPUs (AMD EPYC), summing to 16 min."]}}